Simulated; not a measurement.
{"what": "The passage of one Cr atom through monolayer InSe with one Se vacancy in the upper face.", "series": ["Metals through monolayer InSe with one Se vacancy in the upper face (the metal changes)", "Cr through openings in monolayer InSe (the opening changes)", "Cr through sheets with one chalcogen vacancy in the upper face (the sheet changes)"], "method": "Plane-wave PAW DFT in our DFT code, with a smooth cutoff about 480 eV, Gaussian smearing of 0.01 eV, a dipole correction and a search for lower electronic states at each minimum and top. Structures, and every value that names no other method, are from r²SCAN+rVV10 on Γ alone, at its own lattice constant. The values of HSE06+rVV10, rev-vdW-DF2, RPBE are single points at those structures, and not their own minima or saddles. HSE06's rVV10 has our DFT code's own fitted damping. RPBE has no dispersion. Each value under energies includes the change that r²SCAN+rVV10 gave on a Γ-centred 3×3 k-mesh. The periodic cell is neutral, with one guest, and the sheet free-standing, with no substrate, metal film or field. Energies are static, with no zero-point or thermal terms, and with collinear spin and no spin–orbit coupling.", "search": "The learned potential PET-MAD-S 1.6 proposed the structures: it dropped the atom on up to ten spots of each face (or of one, where they're alike) and put it at 16 random places in the sheet, all within 2.9 Å of the defect's middle, and relaxed 3 ways through, of which 1 had its minima relaxed in DFT. The minima and tops given here were then relaxed in r²SCAN+rVV10, with every atom free and the cell fixed, the tops by a climbing elastic band. The atom was also dropped into the widest channel, and straight over the potential's best landing, in r²SCAN+rVV10 itself. The path is the lowest over all those hops, which may be joined through copies by symmetry. Hops that looked far lower than the highest weren't climbed. No path was tried on which the atom stays behind in place of one of the sheet's, so a lower route may exist. The landings and the path were chosen on the coarser k-mesh. In choosing the deepest minimum, one more within 0.15 eV of the lowest was also compared on the finer one.", "lab_check": "The barriers are unchecked, as we found no measured one for a metal's passage through a known opening. Against related measurements, mostly on supported sheets or bulk crystals, r²SCAN+rVV10 missed two of our marks. Taking a top under the free atom's energy plus 0.3 eV as passable, it gave 4 of 5 reported outcomes (3 of them inferred with DFT's help), but not the only one that was blocked, Au at bilayer silica. For K on graphene it gave a binding 46% (0.46 eV) stronger, and a height just over 7% lower, than those on graphite, against marks of 25% and 7%. It met our marks on 6 bond lengths in graphene's holes (1.2% off on average; 4 are EXAFS fits of N-doped carbon powders) and on adatoms' sites and magnetism (5 of 6 right, but not Co's site).", "known_errors": "The search can miss a lower path or minimum. A second one, with other random starts and twice the effort, moved 5 of 58 random cases' barriers by over 0.1 eV: one down by 0.4 eV (53%), and four up by 8 to 14%. Another learned potential led DFT to a barrier over 0.1 eV lower in 2 of 27 (by 4 to 5%), and to such a deeper minimum in 1 of 28 (by 7% of its binding). Cells about twice as large moved 10 barriers by 0.05 eV on average (1.5% of their mean, but 45% of the smallest), and their binding energies by up to 7%, though the cases that depend most on the k-mesh weren't among them. In 4 cases VASP, on the same structures, differed by up to 0.02 eV in the barrier (at most 8%) and up to 0.13 eV in the binding energy (29% of that one).", "definitions": "A minimum counts if the guest has pulled none of the sheet's atoms from its place and lies within 3.7 Å of the defect's axis, or else only where no other was found. A landing is the lowest such one that an atom dropped from that side relaxed into, which can lie within the sheet, or at which the proposed paths stopped at over 3.2 Å from the middle on that side, if the way from there has the same top. A barrier is the path's top over that landing, so it leaves out the energy to get away again afterwards. The binding energy is the free atom's and the empty sheet's, less that of the deepest minimum that counts, which needn't lie on the path. A height is over the sheet's middle plane, as that lies about the atom. The solid metal is antiferromagnetic bcc Cr. An atom is out of its place if it has lost over half of its bonds or, except at a landing, if the guest has taken its site. Such exchanges weren't searched for, and can lie much deeper.", "empty_sheet": {"cell": "In32Se31", "unstrained_lattice_constant_A": 4.007, "faces_are_alike": false, "widest_straight_channel_radius_to_the_nuclei_A": 2.16, "cell_moment_muB": {"r²SCAN+rVV10": 0.0, "HSE06+rVV10": 0.0, "rev-vdW-DF2": 0.0, "RPBE": 0.0}, "highest_filled_and_lowest_empty_level_from_the_upper_vacuum_eV": {"r²SCAN+rVV10": [-5.92, -4.2], "HSE06+rVV10": [-6.11, -4.07]}, "about": "This is the lowest form that was found from starts near the plain cut. One whose atoms have hopped to other sites could be lower.", "largest_move_as_the_opening_relaxed_A": 0.35}, "free_atom_moment_muB": {"r²SCAN+rVV10": 6.0, "HSE06+rVV10": 6.0, "rev-vdW-DF2": 6.0, "RPBE": 6.0}, "outcome": "A trap lies on the path, out of which the atom has to climb about 1.2 eV in r²SCAN+rVV10, more than the barrier from above. On the way from below the atom meets a trap, out of which it has to climb about 1.2 eV in r²SCAN+rVV10, more than the barrier from that side.", "energies": {"barrier_from_above_eV": {"r²SCAN+rVV10": 0.78, "HSE06+rVV10": 0.84, "rev-vdW-DF2": 0.69, "RPBE": 0.82}, "barrier_from_below_eV": {"r²SCAN+rVV10": 0.27, "HSE06+rVV10": 0.32, "rev-vdW-DF2": 0.39, "RPBE": 0.53}, "binding_energy_eV": {"r²SCAN+rVV10": 2.58, "HSE06+rVV10": 2.18, "rev-vdW-DF2": 2.94, "RPBE": 2.31}, "top_over_the_free_atom_eV": {"r²SCAN+rVV10": -1.34, "HSE06+rVV10": -1.15, "rev-vdW-DF2": -1.4, "RPBE": -0.74}, "top_over_the_deepest_minimum_eV": {"r²SCAN+rVV10": 1.24, "HSE06+rVV10": 1.02, "rev-vdW-DF2": 1.54, "RPBE": 1.57}, "deepest_minimum_over_the_solid_metal_eV": {"r²SCAN+rVV10": 1.17}, "top_over_the_solid_metal_eV": {"r²SCAN+rVV10": 2.4}, "deepest_minimum_over_an_adatom_on_the_perfect_sheet_eV": {"r²SCAN+rVV10": -1.19, "HSE06+rVV10": -0.92, "rev-vdW-DF2": -1.34, "RPBE": -1.21}, "top_over_an_adatom_on_the_perfect_sheet_eV": {"r²SCAN+rVV10": 0.05, "HSE06+rVV10": 0.1, "rev-vdW-DF2": 0.2, "RPBE": 0.35}}, "agreement": {"barrier_from_above": "The 4 functionals span 0.15 eV (19% of r²SCAN+rVV10's value), and agree on the sign.", "binding_energy": "The 4 functionals span 0.76 eV (29% of r²SCAN+rVV10's value), and agree on the sign.", "top_over_the_free_atom": "The 4 functionals span 0.66 eV (49% of r²SCAN+rVV10's value), and agree on the sign."}, "landing_from_above": {"height_A": 2.8, "nearest_neighbours_A": {"Se": [2.65, 2.65], "In": [2.7, 2.71]}, "guest_hirshfeld_moment_muB": 4.14, "guest_bader_charge_e": 0.67, "largest_move_of_a_sheet_atom_A": 0.52, "cell_moment_muB": {"r²SCAN+rVV10": 4.0, "HSE06+rVV10": 4.0, "rev-vdW-DF2": 4.0, "RPBE": 4.0}, "highest_filled_and_lowest_empty_level_from_the_upper_vacuum_eV": {"r²SCAN+rVV10": [-5.16, -4.06], "HSE06+rVV10": [-5.26, -3.94]}}, "landing_from_below": {"height_A": -3.06, "nearest_neighbours_A": {"Se": [2.44, 2.49, 2.71], "In": [2.64]}, "guest_hirshfeld_moment_muB": 3.98, "guest_bader_charge_e": 0.83, "sheet_bonds_opened": ["In–Se from 2.65 to 3.61 Å"], "largest_move_of_a_sheet_atom_A": 0.89, "cell_moment_muB": {"r²SCAN+rVV10": 4.0, "HSE06+rVV10": 4.0, "rev-vdW-DF2": 4.0, "RPBE": 4.0}, "highest_filled_and_lowest_empty_level_from_the_upper_vacuum_eV": {"r²SCAN+rVV10": [-5.32, -4.54], "HSE06+rVV10": [-5.42, -4.42]}}, "deepest_minimum": {"height_A": -0.08, "nearest_neighbours_A": {"In": [2.64, 2.64, 2.64, 2.77, 2.77, 2.77], "Se": [2.67]}, "guest_hirshfeld_moment_muB": 2.97, "guest_bader_charge_e": 0.5, "largest_move_of_a_sheet_atom_A": 0.22, "cell_moment_muB": {"r²SCAN+rVV10": 2.0, "HSE06+rVV10": 2.0, "rev-vdW-DF2": 2.0, "RPBE": 2.0}, "highest_filled_and_lowest_empty_level_from_the_upper_vacuum_eV": {"r²SCAN+rVV10": [-5.24, -4.62], "HSE06+rVV10": [-5.33, -4.45]}}, "top_of_the_path": {"height_A": 1.76, "nearest_neighbours_A": {"Se": [2.43, 2.49], "In": [2.7, 2.71, 2.72]}, "guest_hirshfeld_moment_muB": 3.89, "guest_bader_charge_e": 0.69, "sheet_bonds_opened": ["In–Se from 2.68 to 4.16 Å"], "sheet_bonds_made": ["In–In from 3.40 to 2.79 Å"], "largest_move_of_a_sheet_atom_A": 1.04, "cell_moment_muB": {"r²SCAN+rVV10": 4.0, "HSE06+rVV10": 4.0, "rev-vdW-DF2": 4.0, "RPBE": 4.0}, "highest_filled_and_lowest_empty_level_from_the_upper_vacuum_eV": {"r²SCAN+rVV10": [-5.35, -4.9], "HSE06+rVV10": [-5.51, -4.84]}, "energy_of_bending_the_sheet_alone_eV": 1.96}, "path": {"about": "From above to below, in r²SCAN+rVV10, without the finer mesh. Energies count from the landing from above, and the images' include the smearing's entropy.", "steps": [{"minimum_eV": 0.0, "height_A": 2.8, "nearest_neighbours_A": {"Se": [2.65, 2.65], "In": [2.7, 2.71]}}, {"hop": "climbed", "top_eV": 0.26, "images_height_A": [2.8, 2.85, 3.1, 3.14, 3.09], "images_eV": [0.0, 0.06, 0.21, 0.26, 0.26], "images_cell_moment_muB": [4.0, 4.0, 4.0, 4.0, 4.0]}, {"minimum_eV": 0.26, "height_A": 3.09, "nearest_neighbours_A": {"Se": [2.43, 2.49], "In": [2.81, 2.86, 3.0]}}, {"hop": "climbed", "top_eV": 0.77, "images_height_A": [3.09, 2.52, 1.76, 1.29, 0.88, 0.63, 0.37, 0.11, 0.07], "images_eV": [0.26, 0.47, 0.77, 0.64, 0.55, 0.36, 0.13, -0.25, -0.32], "images_cell_moment_muB": [4.0, 4.0, 4.0, 4.0, 4.0, 4.0, 4.0, 4.0, 4.0]}, {"minimum_eV": -0.32, "height_A": 0.07, "nearest_neighbours_A": {"Se": [2.47, 2.54], "In": [2.87, 2.92, 2.99]}}, {"hop": "climbed", "top_eV": 0.75, "images_height_A": [0.07, -0.47, -0.06, 0.46, 0.12, -0.75, -1.56, -2.77, -3.06], "images_eV": [-0.32, 0.72, 0.41, 0.44, -0.18, 0.75, 0.7, 0.45, 0.41], "images_cell_moment_muB": [4.0, 4.0, 4.0, 4.0, 4.0, 4.0, 4.0, 4.0, 4.0], "its_dips_relaxed": [{"minimum_eV": -0.32, "height_A": 0.07, "nearest_neighbours_A": {"Se": [2.47, 2.54], "In": [2.87, 2.92, 2.99]}}, {"minimum_eV": -0.4, "height_A": -0.07, "nearest_neighbours_A": {"In": [2.64, 2.64, 2.64, 2.76, 2.77, 2.77], "Se": [2.67]}}]}, {"minimum_eV": 0.41, "height_A": -3.06, "nearest_neighbours_A": {"Se": [2.44, 2.49, 2.71], "In": [2.64]}}], "crosses_this_far_from_the_axis_A": 2.5}, "structures": {"about": "Cartesian positions in Å, from r²SCAN+rVV10, of the guest and of 24 of the sheet's atoms about its way.", "cell": [[16.03, 0.0, 0.0], [-8.015, 13.882, 0.0], [0.0, 0.0, 19.0]], "empty": ["In -1.70 0.98 1.35", "In -1.94 1.12 -1.46", "Se 0.00 0.00 -2.88", "Se -1.94 3.34 2.62", "Se -2.00 3.47 -2.66", "In 0.00 -1.97 1.35", "In 0.00 -2.24 -1.46", "Se 1.92 -3.35 2.62", "Se 2.01 -3.47 -2.66", "In 1.70 0.98 1.35", "In 1.94 1.12 -1.46", "Se 3.86 0.01 2.62", "Se 4.01 0.00 -2.66", "In 0.00 4.62 1.38", "In 0.00 4.64 -1.40", "Se 1.94 3.34 2.62", "Se 2.00 3.47 -2.66", "In 4.00 -2.31 1.38", "In 3.98 4.58 1.42", "In 4.00 4.61 -1.37", "Se -3.86 0.01 2.62", "Se -4.01 0.00 -2.66", "Se -1.92 -3.35 2.62", "Se -2.01 -3.47 -2.66"], "landing_from_above": ["Cr 0.00 1.44 2.70", "In -2.16 0.80 1.21", "In -2.08 1.13 -1.57", "Se 0.00 0.04 -2.78", "Se -1.94 3.24 2.61", "Se -2.03 3.50 -2.75", "In 0.00 -1.52 1.58", "In 0.00 -2.14 -1.21", "Se 1.92 -3.26 2.64", "Se 1.95 -3.40 -2.54", "In 2.16 0.80 1.21", "In 2.07 1.13 -1.56", "Se 4.15 -0.03 2.70", "Se 4.09 -0.05 -2.80", "In 0.00 4.54 1.32", "In 0.00 4.58 -1.46", "Se 1.94 3.24 2.61", "Se 2.03 3.50 -2.75", "In 4.06 -2.35 1.42", "In 4.03 4.59 1.40", "In 3.99 4.63 -1.40", "Se -4.15 -0.03 2.69", "Se -4.09 -0.05 -2.80", "Se -1.92 -3.26 2.64", "Se -1.95 -3.40 -2.54"], "landing_from_below": ["Cr 0.45 2.26 -3.15", "In -1.73 0.82 1.40", "In -2.01 1.03 -1.40", "Se -0.18 -0.14 -2.98", "Se -1.89 3.27 2.53", "Se -1.94 3.43 -2.66", "In -0.11 -1.85 1.49", "In 0.02 -2.26 -1.31", "Se 1.87 -3.32 2.63", "Se 2.01 -3.46 -2.59", "In 1.88 0.85 1.50", "In 1.97 1.08 -1.34", "Se 4.04 -0.03 2.81", "Se 4.01 -0.03 -2.62", "In 0.06 4.55 1.30", "In 0.11 4.78 -1.48", "Se 1.99 3.31 2.60", "Se 2.01 4.15 -3.24", "In 4.02 -2.31 1.48", "In 3.96 4.53 1.29", "In 3.95 4.62 -1.52", "Se -3.93 -0.02 2.66", "Se -4.06 -0.02 -2.68", "Se -1.98 -3.41 2.69", "Se -1.97 -3.44 -2.61"], "deepest_minimum": ["Cr 0.00 0.00 -0.10", "In -1.78 1.03 1.56", "In -2.07 1.19 -1.50", "Se 0.00 0.00 -2.77", "Se -2.00 3.44 2.68", "Se -2.02 3.52 -2.72", "In 0.00 -2.05 1.55", "In 0.00 -2.39 -1.50", "Se 1.98 -3.45 2.68", "Se 2.04 -3.51 -2.72", "In 1.78 1.03 1.55", "In 2.07 1.19 -1.50", "Se 3.98 0.01 2.68", "Se 4.06 -0.01 -2.72", "In 0.00 4.59 1.41", "In 0.00 4.61 -1.39", "Se 2.00 3.44 2.68", "Se 2.02 3.52 -2.72", "In 3.98 -2.29 1.41", "In 4.00 4.60 1.40", "In 4.01 4.63 -1.39", "Se -3.98 0.01 2.69", "Se -4.06 -0.01 -2.72", "Se -1.98 -3.45 2.68", "Se -2.04 -3.51 -2.72"], "top_of_the_path": ["Cr 0.32 2.53 1.83", "In -1.86 0.99 1.30", "In -2.03 1.04 -1.51", "Se 0.00 -0.09 -2.72", "Se -1.83 3.52 2.63", "Se -1.92 3.46 -2.61", "In 0.19 -2.51 1.23", "In -0.01 -2.48 -1.56", "Se 2.07 -3.68 2.68", "Se 2.08 -3.55 -2.78", "In 1.30 0.04 1.50", "In 1.81 1.12 -1.12", "Se 3.77 -0.03 2.68", "Se 3.86 0.04 -2.51", "In 0.11 5.20 1.44", "In 0.00 4.74 -1.33", "Se 2.02 3.89 2.89", "Se 1.97 3.43 -2.46", "In 3.99 -2.34 1.43", "In 4.05 4.71 1.47", "In 4.01 4.63 -1.30", "Se -3.89 0.03 2.64", "Se -4.09 -0.01 -2.80", "Se -1.88 -3.37 2.60", "Se -2.08 -3.54 -2.85"]}, "run_times": ["relaxation with r²SCAN+rVV10 in our DFT code (4 atoms): 9 s on 8 vCPUs (AMD EPYC).", "starting structures, relaxed by the learned potential PET-MAD-S 1.6 (63 atoms): 28 s on 4 vCPUs (AMD EPYC).", "r²SCAN+rVV10 relaxations in our DFT code, with searches for lower electronic states, 28 runs (63 to 64 atoms): 47 to 1,361 s each on 16 vCPUs (AMD EPYC, Intel Xeon).", "a search for resting places and paths, by the learned potential PET-MAD-S 1.6 (64 atoms): 385 s on 8 vCPUs (AMD EPYC).", "r²SCAN+rVV10 climbing elastic band in our DFT code, with a search for lower electronic states at its top, 3 runs (64 atoms): 714 to 3,629 s each on 16 vCPUs (AMD EPYC, Intel Xeon).", "single points in our DFT code, with searches for lower electronic states, by r²SCAN+rVV10, rev-vdW-DF2, RPBE, 7 runs (1 to 64 atoms): 35 to 726 s each on 16 vCPUs (AMD EPYC, Intel Xeon, Intel Xeon 6975P-C).", "HSE06+rVV10 single point in our DFT code, started from r²SCAN+rVV10's, with searches for lower electronic states, 4 runs (64 atoms): 40 to 47 s each on one H100.", "single points in our DFT code, with searches for lower electronic states, by r²SCAN+rVV10 (63 atoms): 70 s on 16 vCPUs (AMD EPYC).", "HSE06+rVV10 single point in our DFT code, started from r²SCAN+rVV10's, with searches for lower electronic states, 2 runs (1 to 63 atoms): 17 to 26 s each on one H200.", "r²SCAN+rVV10 relaxation of the solid metal in our DFT code (2 atoms): 10 s on 8 vCPUs (AMD EPYC)."]}